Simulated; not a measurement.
{"formula": "MnCr2Te6", "space_group": "C2/m", "property": "Bader charges", "method": {"name": "r²SCAN+rVV10, with Bader's analysis of the density", "program": "our DFT code", "known_error": "In our tests on over 100 crystals, our DFT code's and VASP's mean charges of an element differed by 0.01 e in the median, and by about 0.3 e at most, in perchlorates, where our DFT code's match a calculation with all the electrons."}, "notes": ["Sites are numbered by element in the order of the structure's list, and are given only where an element's atoms differ by 0.05 e or more.", "A Bader charge is not an oxidation state: in a salt it's usually smaller, and in an alloy it also counts how the atoms share the space.", "Our own script averages the atoms' charges, and gives any maximum of the density on a bond between two like atoms of a non-metal or metalloid to those atoms.", "Electrons between the atoms, as in an electride, count as an atom's unless the density has a maximum there.", "The values leave out spin–orbit coupling.", "The remaining notes are on the crystal's structure and ground state.", "r²SCAN+rVV10 can give a metal moments that are too large, or that the real one lacks, and can choose the wrong order."], "caution": "The crystal's structure or ground state is in some doubt; see the notes after the results.", "values": {"mean_charges_e": {"Mn": 0.82, "Cr": 0.94, "Te": -0.45}, "charges_of_unlike_sites_e": {"Te1": -0.44, "Te2": -0.5, "Te3": -0.42}, "mean_basin_volumes_Å3": {"Mn": 12.2, "Cr": 11.9, "Te": 33.3}}, "structure": {"cell": {"a": 13.903, "b": 3.866, "c": 9.017, "beta": 103.19}, "sites": [["Mn", "2a", 0, 0, 0], ["Cr", "4i", 0.3338, 0, 0.6662], ["Te", "4i", 0.0282, 0, 0.3074], ["Te", "4i", 0.3053, 0, 0.3607], ["Te", "4i", 0.3624, 0, 0.9723]], "relaxed_in": "r²SCAN+rVV10", "starting_structure": "a calculated one from the Alexandria database"}, "ground_state": {"method": "r²SCAN+rVV10", "program": "our DFT code", "energy_above_hull_meV_per_atom": 7, "magnetic_order": "ferromagnetic", "kind_of_order_is_decided_in_this_method": false}, "notes_on_the_results": {"notes": ["The remaining notes are on the crystal's structure and ground state.", "The magnetic order is undecided, since the lowest states are too close to rank with confidence."]}, "run_times": {"this_property": ["Our DFT code, r²SCAN+rVV10 single point with Bader charges (9 atoms, 432 k-points, spin-polarised): 67 s on 16 vCPUs (AMD EPYC)."]}}